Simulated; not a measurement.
{"formula": "YAlO3", "space_group": "P6_3/mmc", "property": "relaxed structure and ground state", "method": {"name": "LAK", "program": "VASP 6.6.1", "in_general": "The crystal is relaxed with density functional theory in VASP, a plane-wave PAW code, using LAK, a meta-GGA functional, with spin. DFT starts from a learned potential's guess (PET-MAD or PET-OMat) where that lies near the starting structure, and from the starting structure too where the guess goes far. A few collinear magnetic orders are tried wherever a moment survives, and the relaxation keeps the starting symmetry unless such an order lowers it. All this is at 0 K, for perfectly ordered crystals, without zero-point energy, spin–orbit coupling, a Hubbard U or long-range dispersion forces. VASP gives the energies, forces and stresses, and our own optimiser moves the atoms and the cell, with the stress corrected for the finite cutoff.", "caveats": ["This hexagonal YAlO₃ follows an early report. A later study finds that compound to hold carbonate."]}, "values": {"volume_Å3_per_atom": 11.98, "density_g_per_cm3": 4.54, "formation_energy_eV_per_atom": -3.493, "band_gap_eV": 4.5, "least_direct_gap_eV": 4.84, "magnetic_order": "none"}, "structure": {"cell": {"a": 3.477, "c": 11.443}, "sites": [["Y", "2a", 0, 0, 0], ["Al", "2c", "1/3", "2/3", 0.25], ["O", "2b", 0, 0, 0.25], ["O", "4f", "1/3", "2/3", 0.0923]], "relaxed_in": "LAK", "starting_structure": "a calculated one from the Materials Project", "before_relaxation": {"space_group": "P6_3/mmc", "cell": {"a": 3.489, "c": 11.484}, "sites": [["Y", "2a", 0, 0, 0], ["Al", "2c", "1/3", "2/3", 0.25], ["O", "2b", 0, 0, 0.25], ["O", "4f", "1/3", "2/3", 0.0917]]}}, "notes_on_the_results": {"notes": ["Relaxed YAlO₃: space group P6_3/mmc, 10 atoms in the primitive cell, 11.98 Å³ per atom, 4.54 g/cm³", "Neighbours: Y has 8 O (6 at 2.27 and 2 at 2.86 Å). Al has 5 O (2 at 1.81 and 3 at 2.01 Å) [AlO₅ trigonal bipyramid]. O1 has 3 Al at 2.01 Å and 2 Y at 2.86 Å. O2 has 1 Al at 1.81 Å and 3 Y at 2.27 Å. The shortest Y–Y distance is 3.48 Å, Al–Al 3.48 Å and Y–Al 3.49 Å.", "Formation energy: −3.493 eV per atom, from hcp Y (space group P6_3/mmc, ferromagnetic in LAK, unlike the real metal), fcc Al (space group Fm-3m) and O₂ molecules.", "Magnetism: no moments survive from a start with parallel spins.", "Band gap (LAK): 4.50 eV, indirect, from K to Γ. The least direct gap is 4.84 eV, at Γ."]}, "run_times": {"this_calculation": ["The learned potential PET-MAD, first guess at the structure, which DFT may not use (10 atoms): 9 s on 4 vCPUs (Intel Xeon).", "VASP, LAK single point, 2 runs (10 atoms): 2.5 min (54 k-points, spin-polarised, light settings) and 2.6 min (243 k-points) on 4 vCPUs (AMD EPYC).", "The learned potential PET-OMat, finite-difference Hessian to precondition DFT's relaxation (10 atoms): 8 s on 4 vCPUs (Intel Xeon).", "VASP, LAK relaxation (10 atoms, 54 k-points, 3 steps): 4.4 min on 4 vCPUs (AMD EPYC).", "VASP, LAK single point with band energies (10 atoms, 98 k-points, bands at 64 k-points): 6.0 min on 4 vCPUs (AMD EPYC).", "Together these used 63 vCPU-minutes."]}}